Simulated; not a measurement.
{"formula": "SrLa3MgAlO8", "space_group": "Amm2", "property": "shifts of the vibrations at Γ with pressure", "method": {"name": "harmonic modes at Γ, from force constants by perturbation theory in r²SCAN, in cells with 2% less and more volume, with the shape and atoms relaxed", "program": "The DFT code, with our own scripts for the modes and their slopes", "known_error": "In our tests on 14 insulators without moments, half of 62 measured slopes, all under 10 cm⁻¹ per GPa, were met within 0.4, and nine in ten within 1.1."}, "notes": ["A Grüneisen parameter is −d ln ν/d ln V, and a slope is that times the frequency over the bulk modulus, both at zero pressure and 0 K.", "In our tests, two codes' Grüneisen parameters differed by up to 0.15 for lines above 170 cm⁻¹, and mostly by up to 0.4 for those from 90 to 150, and none under 90 was compared. For a line near 90 cm⁻¹ that pressure softens fast, they were −5.9 and −4.4.", "Polar modes are taken at their transverse frequencies.", "Wavevectors q are in the reciprocal axes of the conventional cell.", "The remaining notes are on the crystal's structure and ground state.", "The gap in r²SCAN is typically 20 to 30% too narrow, by our tests."], "caution": "Some of these results are doubtful; see the notes after them.", "values": {"highest_mode_slope_cm-1_per_GPa": 6.1, "highest_mode_gruneisen_parameter": 1.28, "least_gruneisen_parameter_of_modes_from_50_cm-1": 0.86, "modes": [{"frequency_cm-1": 50, "symmetry": "B1", "allowed_in": "Raman and infrared", "gruneisen_parameter": 29.9, "slope_cm-1_per_GPa": 9.8, "kinetic_energy_and_motion": "O 68%, La 31%"}, {"frequency_cm-1": 76, "symmetry": "B2", "allowed_in": "Raman and infrared", "gruneisen_parameter": 10.4, "slope_cm-1_per_GPa": 5.1, "kinetic_energy_and_motion": "La 73%, O 27%"}, {"frequency_cm-1": 95, "symmetry": "B1", "allowed_in": "Raman and infrared", "gruneisen_parameter": 5.8, "slope_cm-1_per_GPa": 3.6, "kinetic_energy_and_motion": "La 87%"}, {"frequency_cm-1": 97, "symmetry": "B2", "allowed_in": "Raman and infrared", "gruneisen_parameter": 6.5, "slope_cm-1_per_GPa": 4.1, "kinetic_energy_and_motion": "La 72%, O 24%"}, {"frequency_cm-1": 114, "symmetry": "B2", "allowed_in": "Raman and infrared", "gruneisen_parameter": 5.0, "slope_cm-1_per_GPa": 3.7, "kinetic_energy_and_motion": "La 45%, O 28%, Sr 26%"}, {"frequency_cm-1": 132, "symmetry": "B1", "allowed_in": "Raman and infrared", "gruneisen_parameter": 4.0, "slope_cm-1_per_GPa": 3.5, "kinetic_energy_and_motion": "La 44%, Sr 38%, O 16%"}, {"frequency_cm-1": 133, "symmetry": "A1", "allowed_in": "Raman and infrared", "gruneisen_parameter": 2.1, "slope_cm-1_per_GPa": 1.8, "kinetic_energy_and_motion": "La 84%"}, {"frequency_cm-1": 151, "symmetry": "B1", "allowed_in": "Raman and infrared", "gruneisen_parameter": 1.9, "slope_cm-1_per_GPa": 1.8, "kinetic_energy_and_motion": "La 53%, O 28%, Sr 19%"}, {"frequency_cm-1": 158, "symmetry": "B2", "allowed_in": "Raman and infrared", "gruneisen_parameter": 3.1, "slope_cm-1_per_GPa": 3.2, "kinetic_energy_and_motion": "Sr 54%, O 38%"}, {"frequency_cm-1": 163, "symmetry": "B1", "allowed_in": "Raman and infrared", "gruneisen_parameter": 3.4, "slope_cm-1_per_GPa": 3.6, "kinetic_energy_and_motion": "O 64%, Sr 22%"}, {"frequency_cm-1": 168, "symmetry": "A1", "allowed_in": "Raman and infrared", "gruneisen_parameter": 1.5, "slope_cm-1_per_GPa": 1.7, "kinetic_energy_and_motion": "La 62%, Sr 35%"}, {"frequency_cm-1": 173, "symmetry": "A2", "allowed_in": "Raman", "gruneisen_parameter": 3.82, "slope_cm-1_per_GPa": 4.3, "kinetic_energy_and_motion": "O 100%"}, {"frequency_cm-1": 208, "symmetry": "A1", "allowed_in": "Raman and infrared", "gruneisen_parameter": 5.09, "slope_cm-1_per_GPa": 6.9, "kinetic_energy_and_motion": "O 40%, Al 28%, La 21%; stretches Al–O"}, {"frequency_cm-1": 211, "symmetry": "B2", "allowed_in": "Raman and infrared", "gruneisen_parameter": 1.63, "slope_cm-1_per_GPa": 2.2, "kinetic_energy_and_motion": "O 75%, La 17%"}, {"frequency_cm-1": 225, "symmetry": "A1", "allowed_in": "Raman and infrared", "gruneisen_parameter": 2.82, "slope_cm-1_per_GPa": 4.1, "kinetic_energy_and_motion": "O 54%, Sr 22%, La 15%"}, {"frequency_cm-1": 234, "symmetry": "B2", "allowed_in": "Raman and infrared", "gruneisen_parameter": 1.58, "slope_cm-1_per_GPa": 2.4, "kinetic_energy_and_motion": "O 77%, La 15%"}, {"frequency_cm-1": 241, "symmetry": "A1", "allowed_in": "Raman and infrared", "gruneisen_parameter": 2.0, "slope_cm-1_per_GPa": 3.1, "kinetic_energy_and_motion": "La 52%, Al 33%"}, {"frequency_cm-1": 254, "symmetry": "B1", "allowed_in": "Raman and infrared", "gruneisen_parameter": 1.18, "slope_cm-1_per_GPa": 1.9, "kinetic_energy_and_motion": "O 95%"}, {"frequency_cm-1": 258, "symmetry": "B2", "allowed_in": "Raman and infrared", "gruneisen_parameter": 1.19, "slope_cm-1_per_GPa": 2.0, "kinetic_energy_and_motion": "O 92%"}, {"frequency_cm-1": 271, "symmetry": "B1", "allowed_in": "Raman and infrared", "gruneisen_parameter": 1.5, "slope_cm-1_per_GPa": 2.6, "kinetic_energy_and_motion": "O 81%"}, {"frequency_cm-1": 278, "symmetry": "A1", "allowed_in": "Raman and infrared", "gruneisen_parameter": 2.11, "slope_cm-1_per_GPa": 3.8, "kinetic_energy_and_motion": "Mg 83%"}, {"frequency_cm-1": 284, "symmetry": "B2", "allowed_in": "Raman and infrared", "gruneisen_parameter": 1.53, "slope_cm-1_per_GPa": 2.8, "kinetic_energy_and_motion": "O 86%"}, {"frequency_cm-1": 301, "symmetry": "A2", "allowed_in": "Raman", "gruneisen_parameter": 1.4, "slope_cm-1_per_GPa": 2.8, "kinetic_energy_and_motion": "O 100%"}, {"frequency_cm-1": 310, "symmetry": "B1", "allowed_in": "Raman and infrared", "gruneisen_parameter": 1.04, "slope_cm-1_per_GPa": 2.1, "kinetic_energy_and_motion": "O 84%"}, {"frequency_cm-1": 382, "symmetry": "B1", "allowed_in": "Raman and infrared", "gruneisen_parameter": 1.06, "slope_cm-1_per_GPa": 2.6, "kinetic_energy_and_motion": "O 100%"}, {"frequency_cm-1": 390, "symmetry": "A1", "allowed_in": "Raman and infrared", "gruneisen_parameter": 1.44, "slope_cm-1_per_GPa": 3.7, "kinetic_energy_and_motion": "O 92%"}, {"frequency_cm-1": 395, "symmetry": "B2", "allowed_in": "Raman and infrared", "gruneisen_parameter": 0.86, "slope_cm-1_per_GPa": 2.2, "kinetic_energy_and_motion": "O 98%"}, {"frequency_cm-1": 421, "symmetry": "A1", "allowed_in": "Raman and infrared", "gruneisen_parameter": 1.27, "slope_cm-1_per_GPa": 3.5, "kinetic_energy_and_motion": "O 87%"}, {"frequency_cm-1": 425, "symmetry": "B1", "allowed_in": "Raman and infrared", "gruneisen_parameter": 1.03, "slope_cm-1_per_GPa": 2.9, "kinetic_energy_and_motion": "O 48%, Mg 46%"}, {"frequency_cm-1": 428, "symmetry": "B2", "allowed_in": "Raman and infrared", "gruneisen_parameter": 1.06, "slope_cm-1_per_GPa": 3.0, "kinetic_energy_and_motion": "Mg 49%, O 45%"}, {"frequency_cm-1": 456, "symmetry": "A1", "allowed_in": "Raman and infrared", "gruneisen_parameter": 1.19, "slope_cm-1_per_GPa": 3.5, "kinetic_energy_and_motion": "O 99%"}, {"frequency_cm-1": 527, "symmetry": "A2", "allowed_in": "Raman", "gruneisen_parameter": 2.08, "slope_cm-1_per_GPa": 7.2, "kinetic_energy_and_motion": "O 100%; stretches Al–O"}, {"frequency_cm-1": 533, "symmetry": "B2", "allowed_in": "Raman and infrared", "gruneisen_parameter": 1.16, "slope_cm-1_per_GPa": 4.0, "kinetic_energy_and_motion": "Al 55%, Mg 29%"}, {"frequency_cm-1": 533, "symmetry": "B1", "allowed_in": "Raman and infrared", "gruneisen_parameter": 1.16, "slope_cm-1_per_GPa": 4.0, "kinetic_energy_and_motion": "Al 57%, Mg 26%"}, {"frequency_cm-1": 543, "symmetry": "A1", "allowed_in": "Raman and infrared", "gruneisen_parameter": 1.04, "slope_cm-1_per_GPa": 3.7, "kinetic_energy_and_motion": "O 100%"}, {"frequency_cm-1": 562, "symmetry": "A1", "allowed_in": "Raman and infrared", "gruneisen_parameter": 0.87, "slope_cm-1_per_GPa": 3.2, "kinetic_energy_and_motion": "O 92%"}, {"frequency_cm-1": 706, "symmetry": "B2", "allowed_in": "Raman and infrared", "gruneisen_parameter": 1.84, "slope_cm-1_per_GPa": 8.5, "kinetic_energy_and_motion": "O 76%, Al 18%; stretches Al–O"}, {"frequency_cm-1": 708, "symmetry": "B1", "allowed_in": "Raman and infrared", "gruneisen_parameter": 1.83, "slope_cm-1_per_GPa": 8.5, "kinetic_energy_and_motion": "O 75%, Al 19%; stretches Al–O"}, {"frequency_cm-1": 738, "symmetry": "A1", "allowed_in": "Raman and infrared", "gruneisen_parameter": 1.28, "slope_cm-1_per_GPa": 6.1, "kinetic_energy_and_motion": "O 100%; stretches Al–O"}], "bulk_modulus_GPa": 153, "percent_change_of_axes_for_1_percent_of_volume": {"a": 0.33, "b": 0.36, "c": 0.31}}, "structure": {"cell": {"a": 5.396, "b": 5.415, "c": 12.601}, "sites": [["Sr", "2a", 0, 0, 0], ["La", "2a", 0, 0, 0.2799], ["La", "2b", 0.5, 0, 0.5041], ["La", "2b", 0.5, 0, 0.7825], ["Mg", "2b", 0.5, 0, 0.1374], ["Al", "2a", 0, 0, 0.6434], ["O", "2a", 0, 0, 0.4734], ["O", "2a", 0, 0, 0.8037], ["O", "2b", 0.5, 0, 0.3171], ["O", "2b", 0.5, 0, 0.968], ["O", "8f", 0.2435, 0.2397, 0.6443]], "relaxed_in": "r²SCAN", "starting_structure": "a calculated one from the Materials Project"}, "ground_state": {"method": "r²SCAN", "program": "dft", "energy_above_hull_meV_per_atom": 5, "magnetic_order": "none"}, "notes_on_the_results": {"notes": ["The line at 50 cm⁻¹ would turn imaginary within the range of volume, so its slope holds only close to the relaxed crystal.", "Its harmonic spectrum, by frozen waves, has a mode of 24i cm⁻¹ at the zone-boundary point q = (0, 0, 1), so the crystal may distort at 0 K, and all of this is for the undistorted structure."]}, "run_times": {"this_property": ["r²SCAN relaxation in a fixed cell, 6 runs (14 atoms, 200 k-points): from 13 s (2 steps) to 27 s (6 steps) on 16 vCPUs (AMD EPYC), summing to 2.0 min.", "r²SCAN DFPT Γ-point phonons with their ground state, 3 runs (14 atoms, 75 k-points): 34 to 35 s each on 16 vCPUs (Intel Xeon), summing to 1.7 min.", "Together these used 60 vCPU-minutes."]}}